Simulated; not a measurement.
{"formula": "LiNiPO4", "space_group": "Pnma", "property": "the optical frequencies, with the atoms that move in each", "method": {"name": "lattice dynamics at Γ, starting from the crystal as relaxed in r²SCAN+U (U = 2.4 eV on Ni)", "program": "our DFT code", "run_in": "r²SCAN+U", "as_run": ["Our DFT code calculated the vibrations at Γ from displacements in r²SCAN+U, for the relaxed crystal, in its magnetic order."], "in_general": "The harmonic frequencies at the zone centre of the primitive cell are calculated in the ground state's own method and magnetic order, for a metal or an insulator. They leave out the longitudinal shift, anharmonicity and the rest of the zone, so they can't show that a crystal is stable. Against 15 or more crystals' measurements, r²SCAN's and HSE06's highest frequency was typically 2 or 3% off, more if soft. Our DFT code gives the force constants, or VASP the forces on displaced atoms, from which our own scripts take them. The scripts impose the crystal's symmetry and the acoustic sum rule, and find the modes."}, "notes": ["Our DFT code calculated the vibrations at Γ from displacements in r²SCAN+U, for the relaxed crystal, in its magnetic order."], "values": {"lowest_optical_vibration_at_Γ_in_cm⁻¹": 114, "highest_vibration_at_Γ_without_the_longitudinal_shift_in_cm⁻¹": 1139}, "structure": {"cell": {"a": 10.036, "b": 5.852, "c": 4.676}, "sites": [["Li", "4a", 0, 0, 0], ["Ni", "4c", 0.2253, 0.25, 0.4828], ["P", "4c", 0.4065, 0.25, 0.917], ["O", "4c", 0.0496, 0.25, 0.703], ["O", "4c", 0.4017, 0.25, 0.2424], ["O", "8d", 0.165, 0.5417, 0.2758]], "relaxed_in": "r²SCAN+U (U = 2.4 eV on Ni)", "starting_structure": "a measured one from the Crystallography Open Database"}, "notes_on_the_results": {"notes": ["Optical vibrations at Γ in cm⁻¹, each with the element that has the largest share of its kinetic energy: 114 (54% Ni), 121 (61% Ni), 126 (42% O), 163 (53% O), 171 (71% Ni), 176 (63% Ni), 181 (45% O), 181 (67% O), 193 (45% O), 194 (81% Ni), 195 (85% O), 198 (57% Ni), 201 (54% Li), 203 (91% Ni), 215 (75% Li), 222 (61% Li), 226 (40% O), 241 (49% Li), 242 (44% O), 246 (77% Li), 254 (58% O), 254 (60% O), 255 (83% O), 256 (64% O), 258 (34% Li), 259 (56% O), 270 (51% Li), 285 (41% O), 291 (61% O), 305 (39% O), 306 (93% O), 309 (70% Li), 311 (54% Ni), 321 (52% Li), 322 (92% O), 324 (91% O), 328 (77% O), 350 (83% O), 355 (90% O), 360 (53% O), 367 (49% Li), 420 (98% O), 439 (97% O), 442 (68% Li), 443 (61% Li), 452 (76% O), 460 (95% O), 461 (80% O), 467 (98% O), 494 (80% Li), 494 (81% O), 511 (63% Li), 516 (96% O), 536 (65% O), 538 (63% O), 568 (66% O), 572 (78% O), 572 (79% O), 582 (82% O), 583 (82% O), 591 (79% O), 631 (77% O), 636 (65% O), 649 (79% O), 649 (68% O), 932 (98% O), 933 (99% O), 938 (98% O), 938 (98% O), 940 (60% O), 948 (58% O), 968 (58% O), 977 (57% O), 1004 (59% O), 1014 (58% O), 1023 (60% O), 1070 (58% O), 1070 (56% O), 1085 (58% O), 1096 (55% O), 1139 (56% O). In a polar crystal these are the transverse frequencies.", "Each element's frequency in cm⁻¹, if one of its atoms moved in every primitive cell, all in step, with the other atoms held, as a root mean square over sites and directions: Li 364, Ni 230, P 735 and O 596. The root mean square of all the frequencies at Γ, with the three acoustic ones as zero, is 554 cm⁻¹."]}, "run_times": {"this_calculation": ["Our DFT code, r²SCAN+U finite-difference Γ-point phonons with their ground state (28 atoms, 36 k-points, spin-polarised): 34 min on 16 vCPUs (Intel Xeon)."]}}